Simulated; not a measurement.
{"formula": "PtOF2", "space_group": "Pca2_1", "property": "infrared spectrum", "method": {"name": "r²SCAN+rVV10, from the harmonic vibrations at Γ and the Born charges, with the response to a field in r²SCAN", "program": "dft", "known_error": "In our tests of r²SCAN on 200 measured infrared and Raman lines of 41 crystals, half of the frequencies were within 1.6% and nine in ten within 7%, soft ones worst, but no intensity was compared with a measurement."}, "notes": ["By symmetry, the optical modes are 12A2, seen in Raman spectra alone; and 11A1 + 11B1 + 11B2, seen in both Raman and infrared spectra.", "Only a few kinds of bond are examined in naming a mode's motion, so it may also stretch others.", "The lines are at their harmonic, transverse frequencies. Stability away from Γ wasn't calculated. Intensities are areas, averaged over directions and for a mole of the formula as it's written. A relative one has the largest as 100, and is null where symmetry forbids the line. Brackets give the direction of the field that is absorbed. Only the main shares of the kinetic energy are given.", "The values leave out spin–orbit coupling.", "The remaining notes are on the crystal's structure and ground state.", "With spin–orbit coupling a gap in r²SCAN+rVV10 is usually too narrow, so it needn't be nearer the real one than the gap without."], "caution": "Some of these results are doubtful; see the notes after them.", "structure": {"cell": {"a": 4.895, "b": 7.478, "c": 4.938}, "sites": [["Pt", "4a", 0.007, 0.1625, 0], ["O", "4a", 0.1461, 0.0721, 0.3508], ["F", "4a", 0.1541, 0.3816, 0.1218], ["F", "4a", 0.1644, 0.7339, 0.1675]], "relaxed_in": "r²SCAN+rVV10", "starting_structure": "a calculated one from the Open Quantum Materials Database"}, "values": {"infrared_active_lines": 33, "strongest_line_cm-1": 514, "its_intensity_km_per_mol": 260, "total_intensity_km_per_mol": 839, "highest_polar_longitudinal_frequency_cm-1": 717, "lines": [{"frequency_cm-1": 97, "symmetry": "B2 (∥ b)", "relative_intensity": 0, "raman_active": true, "kinetic_energy": "Pt 59%, F 35%"}, {"frequency_cm-1": 106, "symmetry": "A2", "relative_intensity": null, "raman_active": true, "kinetic_energy": "Pt 57%, F 40%"}, {"frequency_cm-1": 152, "symmetry": "B1 (∥ a)", "relative_intensity": 0, "raman_active": true, "kinetic_energy": "Pt 79%, F 16%"}, {"frequency_cm-1": 161, "symmetry": "A2", "relative_intensity": null, "raman_active": true, "kinetic_energy": "Pt 87%"}, {"frequency_cm-1": 163, "symmetry": "A1 (∥ c)", "relative_intensity": 0, "raman_active": true, "kinetic_energy": "Pt 51%, F 29%, O 20%"}, {"frequency_cm-1": 169, "symmetry": "B2 (∥ b)", "relative_intensity": 0, "raman_active": true, "kinetic_energy": "F 77%"}, {"frequency_cm-1": 170, "symmetry": "A1 (∥ c)", "relative_intensity": 0, "raman_active": true, "kinetic_energy": "F 66%, Pt 32%"}, {"frequency_cm-1": 170, "symmetry": "A1 (∥ c)", "relative_intensity": 0, "raman_active": true, "kinetic_energy": "F 65%, Pt 32%"}, {"frequency_cm-1": 203, "symmetry": "B1 (∥ a)", "relative_intensity": 4, "raman_active": true, "kinetic_energy": "F 85%"}, {"frequency_cm-1": 204, "symmetry": "A2", "relative_intensity": null, "raman_active": true, "kinetic_energy": "Pt 79%, F 20%"}, {"frequency_cm-1": 205, "symmetry": "A1 (∥ c)", "relative_intensity": 0, "raman_active": true, "kinetic_energy": "Pt 39%, F 37%, O 24%"}, {"frequency_cm-1": 206, "symmetry": "B2 (∥ b)", "relative_intensity": 0, "raman_active": true, "kinetic_energy": "F 75%, Pt 23%"}, {"frequency_cm-1": 220, "symmetry": "B1 (∥ a)", "relative_intensity": 2, "raman_active": true, "kinetic_energy": "Pt 49%, O 26%, F 25%"}, {"frequency_cm-1": 227, "symmetry": "A2", "relative_intensity": null, "raman_active": true, "kinetic_energy": "F 54%, Pt 34%"}, {"frequency_cm-1": 233, "symmetry": "B1 (∥ a)", "relative_intensity": 2, "raman_active": true, "kinetic_energy": "O 35%, F 33%, Pt 32%"}, {"frequency_cm-1": 238, "symmetry": "A1 (∥ c)", "relative_intensity": 3, "raman_active": true, "kinetic_energy": "O 39%, F 39%, Pt 22%"}, {"frequency_cm-1": 241, "symmetry": "B2 (∥ b)", "relative_intensity": 0, "raman_active": true, "kinetic_energy": "Pt 65%, F 31%"}, {"frequency_cm-1": 244, "symmetry": "A2", "relative_intensity": null, "raman_active": true, "kinetic_energy": "F 66%, O 22%"}, {"frequency_cm-1": 253, "symmetry": "B2 (∥ b)", "relative_intensity": 2, "raman_active": true, "kinetic_energy": "O 61%, Pt 20%, F 19%"}, {"frequency_cm-1": 269, "symmetry": "A2", "relative_intensity": null, "raman_active": true, "kinetic_energy": "F 69%, O 28%"}, {"frequency_cm-1": 272, "symmetry": "B1 (∥ a)", "relative_intensity": 3, "raman_active": true, "kinetic_energy": "F 75%, Pt 19%"}, {"frequency_cm-1": 283, "symmetry": "B2 (∥ b)", "relative_intensity": 0, "raman_active": true, "kinetic_energy": "F 72%, O 18%"}, {"frequency_cm-1": 284, "symmetry": "A1 (∥ c)", "relative_intensity": 0, "raman_active": true, "kinetic_energy": "F 75%"}, {"frequency_cm-1": 313, "symmetry": "A2", "relative_intensity": null, "raman_active": true, "kinetic_energy": "F 59%, O 34%"}, {"frequency_cm-1": 314, "symmetry": "B1 (∥ a)", "relative_intensity": 1, "raman_active": true, "kinetic_energy": "F 70%, O 24%"}, {"frequency_cm-1": 428, "symmetry": "B2 (∥ b)", "relative_intensity": 0, "raman_active": true, "kinetic_energy": "F 87%", "motion": "stretches Pt–F"}, {"frequency_cm-1": 429, "symmetry": "A1 (∥ c)", "relative_intensity": 4, "raman_active": true, "kinetic_energy": "F 86%", "motion": "stretches Pt–F"}, {"frequency_cm-1": 429, "symmetry": "B1 (∥ a)", "relative_intensity": 9, "raman_active": true, "kinetic_energy": "F 92%", "motion": "stretches Pt–F"}, {"frequency_cm-1": 429, "symmetry": "A2", "relative_intensity": null, "raman_active": true, "kinetic_energy": "F 92%", "motion": "stretches Pt–F"}, {"frequency_cm-1": 507, "symmetry": "B2 (∥ b)", "relative_intensity": 0, "raman_active": true, "kinetic_energy": "F 93%", "motion": "stretches Pt–F"}, {"frequency_cm-1": 511, "symmetry": "A1 (∥ c)", "relative_intensity": 96, "raman_active": true, "kinetic_energy": "F 93%", "motion": "stretches Pt–F"}, {"frequency_cm-1": 514, "symmetry": "A2", "relative_intensity": null, "raman_active": true, "kinetic_energy": "F 96%", "motion": "stretches Pt–F"}, {"frequency_cm-1": 514, "symmetry": "B1 (∥ a)", "relative_intensity": 100, "raman_active": true, "kinetic_energy": "F 96%", "motion": "stretches Pt–F"}, {"frequency_cm-1": 639, "symmetry": "A2", "relative_intensity": null, "raman_active": true, "kinetic_energy": "F 91%", "motion": "stretches Pt–F"}, {"frequency_cm-1": 644, "symmetry": "B1 (∥ a)", "relative_intensity": 8, "raman_active": true, "kinetic_energy": "F 87%", "motion": "stretches Pt–F"}, {"frequency_cm-1": 647, "symmetry": "B2 (∥ b)", "relative_intensity": 19, "raman_active": true, "kinetic_energy": "F 88%", "motion": "stretches Pt–F"}, {"frequency_cm-1": 651, "symmetry": "A1 (∥ c)", "relative_intensity": 13, "raman_active": true, "kinetic_energy": "F 76%, O 15%", "motion": "stretches Pt–F"}, {"frequency_cm-1": 671, "symmetry": "A1 (∥ c)", "relative_intensity": 5, "raman_active": true, "kinetic_energy": "O 78%, F 18%", "motion": "stretches Pt–O"}, {"frequency_cm-1": 672, "symmetry": "B1 (∥ a)", "relative_intensity": 1, "raman_active": true, "kinetic_energy": "O 93%", "motion": "stretches Pt–O"}, {"frequency_cm-1": 675, "symmetry": "A2", "relative_intensity": null, "raman_active": true, "kinetic_energy": "O 95%", "motion": "stretches Pt–O"}, {"frequency_cm-1": 676, "symmetry": "B2 (∥ b)", "relative_intensity": 16, "raman_active": true, "kinetic_energy": "O 86%", "motion": "stretches Pt–O"}, {"frequency_cm-1": 701, "symmetry": "A1 (∥ c)", "relative_intensity": 10, "raman_active": true, "kinetic_energy": "O 94%", "motion": "stretches Pt–O"}, {"frequency_cm-1": 702, "symmetry": "B1 (∥ a)", "relative_intensity": 15, "raman_active": true, "kinetic_energy": "O 95%", "motion": "stretches Pt–O"}, {"frequency_cm-1": 706, "symmetry": "A2", "relative_intensity": null, "raman_active": true, "kinetic_energy": "O 97%", "motion": "stretches Pt–O"}, {"frequency_cm-1": 715, "symmetry": "B2 (∥ b)", "relative_intensity": 3, "raman_active": true, "kinetic_energy": "O 96%", "motion": "stretches Pt–O"}]}, "ground_state": {"method": "r²SCAN+rVV10", "program": "dft", "energy_above_hull_meV_per_atom": 40, "magnetic_order": "none"}, "notes_on_the_results": {"notes": ["The second strongest line, at 511 cm⁻¹, is 96% as strong as the strongest, so a small error could make them change places.", "The Born charges, as means over directions and each element's atoms, are 2.59 for Pt, −0.69 for O and −0.95 for F. A line's dipole needn't follow from the mean Born charges, since their principal values run from 1.41 to 3.48 for Pt, from −0.91 to −0.36 for O and from −3.17 to −0.19 for F.", "The stiffness against its softest strain is too small, or too uncertain, to tell whether the structure is mechanically stable.", "The remaining notes are on the crystal's structure and ground state.", "In our tests on compounds of Rh, Ir, Pd, Pt or Au with oxygen or a halogen, so narrow a gap in r²SCAN+rVV10 was typically 45 to 65% narrower than HSE06's, which may itself be too wide."]}, "run_times": {"this_property": ["r²SCAN+rVV10 finite-difference Γ-point phonons with their ground state (16 atoms, 150 k-points): 4.1 min on 16 vCPUs (Intel Xeon).", "r²SCAN DFPT permittivity and Born charges with their ground state (16 atoms, 150 k-points, further k-points of its own for the field's response): 37 s on 16 vCPUs (Intel Xeon).", "Together these used 76 vCPU-minutes."]}}